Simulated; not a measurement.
{"formula": "Ba2RuPtP", "space_group": "P4/nmm", "property": "Mössbauer parameters", "of": {"nucleus": "99Ru"}, "method": {"name": "r²SCAN+rVV10", "program": "dft", "known_error": "In our tests its isomer shifts missed 11 measured ones by 0.06 mm/s on average, of a range of 1.9."}, "notes": ["The parameters are for atoms at rest. Velocities are for the γ ray of 89.4 keV. The coupling is eQVzz, for the excited level's tabulated quadrupole moment Q of +231 mb (Stone, IAEA, INDC(NDS)-0833, 2021).", "The isomer shift is against Ru metal, from the density at the nucleus by a straight line that is fitted to the measured shifts of 11 sites. Four of those are complex ions, which we calculated in salts of our own choice. We haven't compared this nucleus's calculated couplings with measured ones.", "Spin–orbit coupling is left out, which can move the gradients at and beside Pt. In our tests it moved some heavy elements' by next to nothing, and Bi's in Bi₂Se₃ by over half."], "values": {"sites": {"Ru": {"isomer_shift_mm_per_s": -0.44, "quadrupole_coupling_mm_per_s": 0.05, "Vzz_1e21_V_per_m2": 0.68, "asymmetry": 0, "Vzz_axis": "along c"}}}, "structure": {"origin_choice": 2, "cell": {"a": 4.197, "c": 15.404}, "sites": [["Ba", "2c", 0.25, 0.25, 0.1754], ["Ba", "2c", 0.25, 0.25, 0.5906], ["Ru", "2a", 0.75, 0.25, 0], ["Pt", "2c", 0.25, 0.25, 0.3759], ["P", "2c", 0.25, 0.25, 0.9285]], "relaxed_in": "r²SCAN+rVV10", "starting_structure": "a calculated one from the Alexandria database"}, "ground_state": {"method": "r²SCAN+rVV10", "program": "dft", "energy_above_hull_meV_per_atom": 78, "magnetic_order": "none"}, "notes_on_the_results": {"notes": ["By Löwdin's projections, Ru's d orbitals hold 7.48 electrons, and dxy + dx²−y² − (dxz + dyz)/2 − dz² is −0.35, with z along the axis of Vzz. These counts move charge from anions to cations, so they compare only between sites with like neighbours, and to about 0.03 electron. A positive imbalance makes Vzz more positive, but uneven p orbitals, which aren't counted, often outweigh it."]}, "run_times": {"this_property": ["r²SCAN+rVV10 single point with electric field gradients, 2 runs (10 atoms): 12 s (1,536 k-points) and 20 s (726 k-points) on 16 vCPUs.", "r²SCAN+rVV10 single point (10 atoms, 324 k-points): 83 s on 4 vCPUs (Intel Xeon).", "Together these used 14 vCPU-minutes."]}}